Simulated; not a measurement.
{"formula": "TaRh2Au", "space_group": "Pmmn", "property": "orbital make-up of the electronic states", "method": {"name": "r²SCAN, with Löwdin's projections of the states", "program": "our DFT code", "known_error": "In our tests on 61 crystals, our DFT code and VASP agreed within 0.05 eV on a centre and 1 point on a share nine times in ten, but another choice of orbitals often changes a share by 10 to 60% of itself, and typically moves a centre by 0.1 eV, or by 0.3 for an early metal's d and 0.7 for a metal's p."}, "notes": ["Our DFT code projects the states on free atoms' orbitals, made orthogonal by Löwdin's method, and our own script averages over energy, so counts and shares are approximate.", "A shell's centre is the mean energy of the middle 80% of its filled states, over all its element's atoms, and its marks are the means around their 10% and 90% points. Its count includes its share of the bonds, so a formally empty shell has one too.", "Energies are from the Fermi level, and states are counted down to −12 eV, or −17 for Ta 5d. A shell may have gaps between its marks, so its centre is a mean and needn't be a level. Weight in a distant band can pull a mark far out, and the centre too.", "Densities of states are of both spins, and are converged to about 5%, except beside narrow peaks and in dips. Those at the Fermi level are averaged over about 0.1 eV, so beside a steep edge they take in its tail.", "The rest of the states lies in shells that aren't named, such as most elements' outer s, or in no orbital, as between the atoms. Most metals' empty p shells aren't projected on, so their neighbours' counts and shares take in part of that weight.", "These states are calculated without spin–orbit coupling, which would split Au 5d and Ta 5d."], "structure": {"origin_choice": 2, "cell": {"a": 4.467, "b": 5.768, "c": 4.754}, "sites": [["Ta", "2a", 0.25, 0.25, 0.1941], ["Rh", "4e", 0.25, 0.0035, 0.6805], ["Au", "2b", 0.25, 0.75, 0.178]], "relaxed_in": "r²SCAN", "starting_structure": "a calculated one from the Alexandria database"}, "values": {"filled_shells": {"Ta 5d": {"electrons_per_atom": 3.8, "centre_eV": -3.19, "lower_mark_eV": -6.4, "upper_mark_eV": -0.8}, "Rh 4d": {"electrons_per_atom": 8.3, "centre_eV": -2.8, "lower_mark_eV": -5.6, "upper_mark_eV": -1.0}, "Au 5d": {"electrons_per_atom": 9.5, "centre_eV": -5.46, "lower_mark_eV": -6.6, "upper_mark_eV": -2.4}}, "states_at_the_fermi_level_per_eV_per_atom": 0.54, "mean_states_per_eV_per_atom_in_ranges_from_the_fermi_level": {"−1.5 to 0 eV": 0.84, "−0.3 to 0 eV": 0.37, "0 to 0.3 eV": 0.57, "0 to 1.5 eV": 0.57}, "shares_at_the_fermi_level_percent": {"Rh 4d": 48, "Ta 5d": 27, "Au 5d": 7, "the rest": 18}, "states_at_the_fermi_level_per_eV_per_atom_of_its_element": {"Ta 5d": 0.58, "Rh 4d": 0.52, "Au 5d": 0.15}}, "ground_state": {"method": "r²SCAN", "program": "our DFT code", "energy_above_hull_meV_per_atom": 36, "magnetic_order": "none"}, "notes_on_the_results": {"notes": ["Within 1.5 eV of the Fermi level the density of states, per eV and atom and averaged over about 0.1 eV, is highest (1.29) at the lower end of that range. Within 1.5 eV of the Fermi level it is lowest (0.34) at −0.20 eV."]}, "run_times": {"this_property": ["Our DFT code, r²SCAN single point with density of states (8 atoms, 384 k-points, 2,520-point k-mesh for the density of states): 36 s on 16 vCPUs (Intel Xeon)."]}}